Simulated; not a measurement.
{"formula": "Mg2Ag7", "space_group": "Cmcm", "property": "electric field gradients and quadrupole couplings", "method": {"name": "r²SCAN", "program": "dft", "known_error": "In our tests on 74 crystals, 83 quadrupole couplings of various elements lay typically 10% from the measured ones, and within 25% four times in five, though small ones can be far off."}, "notes": ["The gradients are for atoms at rest. Vzz is the tensor's principal value of largest size. A coupling is the size of eQVzz/h, for the isotope's tabulated quadrupole moment Q (Stone, IAEA, INDC(NDS)-0833, 2021). A site's number counts its element's sites in the structure's order."], "caution": "Some of these results are doubtful; see the notes after them.", "values": {"sites": {"Mg": {"Vzz_1e21_V_per_m2": -0.15, "asymmetry": 0.19, "Vzz_axis": "at 89° to its shortest bond (to Ag)", "isotope": "25Mg", "quadrupole_coupling_size_MHz": 0.708, "highest_NQR_line_MHz": 0.211}, "Ag1": {"Vzz_1e21_V_per_m2": 1.36, "asymmetry": 0.77}, "Ag2": {"Vzz_1e21_V_per_m2": 2.01, "asymmetry": 0.4}, "Ag3": {"Vzz_1e21_V_per_m2": -2.39, "asymmetry": 0.47}}}, "structure": {"cell": {"a": 8.785, "b": 5.024, "c": 14.262}, "sites": [["Mg", "8f", 0, 0.1862, 0.088], ["Ag", "4c", 0, 0.5196, 0.25], ["Ag", "8g", 0.1684, 0.0139, 0.25], ["Ag", "16h", 0.1653, 0.3181, 0.5819]], "relaxed_in": "r²SCAN", "starting_structure": "a guess, made by putting other elements into another crystal's structure, and relaxing or resizing it with learned potentials"}, "ground_state": {"method": "r²SCAN", "program": "dft", "energy_above_hull_meV_per_atom": 14, "magnetic_order": "none"}, "notes_on_the_results": {"notes": ["At Mg, a coarser mesh of k-points changes the gradient by 26%.", "At Ag1, Ag2 and Ag3, a coarser mesh of k-points may change the gradient by up to a quarter, or by 0.04 × 10²¹ V/m² where it is small."]}, "run_times": {"this_property": ["r²SCAN single point with electric field gradients, 2 runs (18 atoms): 18 s (300 k-points) and 24 s (648 k-points) on 16 vCPUs (Intel Xeon)."]}}